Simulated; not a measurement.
{"formula": "Cu2FeZr3S8", "space_group": "R-3m", "property": "magnetic ground state among collinear orders", "method": {"name": "r²SCAN", "program": "dft", "known_error": "On insulators without a U in our tests, it told rightly whether a magnet has a net moment or is an antiferromagnet in 124 of 135, missed measured ordered moments by 0.4 μB on average, and gave an order to 9 of 22 that really have none. Its competing phases and elements may have used any of our builds. Put on one zero, their energies agreed within 0.13 meV per atom in nine of ten, but about one magnetic run in fifty ended in another state."}, "notes": ["The moments are spins alone, and a site's is that within a sphere whose radius is about 0.4 of its atom's shortest bond.", "A label such as S2 counts that element's sites, in the structure's order.", "r²SCAN's large moments can open a gap in a chalcogenide or pnictide of Fe, Co or Ni that is really a metal, as FeSe is, though a real gap may also be over twice as wide."], "caution": "Some of these results are doubtful; see the notes after them.", "structure": {"cell": {"a": 7.365, "c": 17.657}, "sites": [["Cu", "6c", 0, 0, 0.3803], ["Fe", "3a", 0, 0, 0], ["Zr", "9d", 0.5, 0, 0.5], ["S", "6c", 0, 0, 0.2496], ["S", "18h", 0.1612, 0.8388, 0.0829]], "relaxed_in": "r²SCAN", "starting_structure": "a calculated one from the Materials Project"}, "values": {"magnetic_order": "antiferromagnetic", "kind_of_order_is_decided_in_this_method": true, "net_moment_μB_per_formula_unit": 0.0, "site_moments_μB": {"Fe": [3.47, -3.47], "S2": [0.03, -0.03]}, "list_of_orders": [{"order": "the ground state's order (spins opposed in all of the Fe–Fe pairs at 7.26 Å)", "energy_meV_per_magnetic_atom": -17.0}, {"order": "spins opposed in 2/3 of the Fe–Fe pairs at 7.26 Å", "energy_meV_per_magnetic_atom": -15.6}, {"order": "spins opposed in 1/3 of the Fe–Fe pairs at 7.26 Å", "energy_meV_per_magnetic_atom": -12.5}, {"order": "parallel spins", "energy_meV_per_magnetic_atom": 0}]}, "ground_state": {"method": "r²SCAN", "program": "dft", "energy_above_hull_meV_per_atom": 14}, "notes_on_the_results": {"notes": ["By their coarse meshes of k-points, the list's energies can be several meV off.", "Spins are opposed in all of the Fe–Fe pairs at 7.26 Å and in none at 7.36 Å. The spins form alternating (001) layers, 5.9 Å apart. With its spins parallel, the net moment is 4.06 μB per formula unit, which counts the spin outside the spheres too.", "This is the lowest state found from seven collinear starts. The list's distances and energies, per Fe, are from rougher runs with fewer k-points, on the structure relaxed from parallel spins. With the full k-points, and relaxed only where that promised a gain, this state lies 15.5 meV per Fe below parallel spins. Relaxing this order promised next to no gain, so its structure is the one to which the parallel start relaxed. The list leaves out the state without moments, which lies at +1002."]}}